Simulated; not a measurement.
{"material": "amorphous Ge₄₄Se₅₆", "nominal_atomic_percent": {"Ge": 44.0, "Se": 56.0}, "how_its_cells_were_made": "A learned potential (a NEP) cooled 6 melts of about 100 atoms (starting temperature 1200 K) at 0.7 K/ps, under 0.3 GPa, and another, PET-MAD, annealed them. VASP, in r²SCAN+rVV10 without spin, then relaxed each glass's atoms and volume at 0 K. The melts were cooled under a load, which was chosen to bring six trial glasses near their measured densities. So fast a quench leaves more disorder than a real glass has, and the composition may really crystallise or unmix.", "cell": "Number 4 of 6. One cell's values scatter about the glass's.", "atoms_in_the_cell": {"Ge": 44, "Se": 56}, "structure": {"method": "A learned potential's quench, last relaxed in r²SCAN+rVV10 by our DFT code.", "cubic_cell_side_angstrom": 13.948, "positions_angstrom": {"Ge": [[13.87, 8.01, 10.95], [2.43, 1.11, 8.76], [3.22, 7.25, 8.73], [8.06, 4.31, 3.81], [8.78, 2.36, 0.54], [12.55, 9.62, 0.13], [10.21, 0.68, 3.97], [13.6, 1.45, 12.01], [8.47, 6.45, 2.18], [1.68, 4.34, 2.75], [11.97, 5.08, 4.99], [12.17, 3.94, 13.39], [5.3, 12.71, 0.85], [4.89, 5.2, 2.56], [0.66, 9.62, 3.32], [2.52, 7.84, 5.18], [13.08, 13.18, 9.24], [2.23, 5.44, 10.42], [6.85, 12.91, 12.9], [8.68, 5.87, 10.38], [4.39, 4.29, 11.9], [10.86, 7.03, 8.26], [3.28, 10.34, 5.06], [5.44, 9.23, 2.26], [10.72, 10.66, 1.72], [9.78, 10.96, 6.78], [12.23, 4.97, 2.4], [7.55, 6.76, 12.4], [1.81, 10.78, 8.37], [9.49, 13.75, 0.91], [5.22, 0.4, 10.6], [0.07, 2.04, 5.05], [11.04, 8.49, 4.49], [3.42, 1.56, 3.58], [5.09, 3.18, 8.25], [11.03, 1.44, 7.36], [5.16, 2.29, 13.73], [8.36, 3.14, 7.23], [8.64, 9.27, 9.51], [1.43, 7.45, 0.29], [5.62, 9.24, 7.5], [13.89, 12.03, 11.25], [6.12, 12.9, 3.15], [11.84, 5.0, 11.09]], "Se": [[10.84, 7.26, 2.43], [10.79, 13.37, 8.87], [2.08, 11.15, 10.68], [4.43, 7.03, 6.6], [11.68, 12.93, 1.39], [12.97, 7.27, 13.37], [9.56, 4.95, 5.77], [13.69, 5.68, 9.59], [6.09, 4.31, 10.1], [0.63, 3.38, 12.88], [3.22, 1.49, 11.11], [4.49, 10.49, 0.48], [6.61, 2.21, 1.73], [0.89, 10.04, 0.81], [7.97, 9.12, 11.82], [12.57, 7.31, 5.87], [12.18, 10.5, 3.82], [8.96, 8.93, 5.4], [0.14, 12.13, 7.37], [12.12, 10.62, 11.89], [3.87, 11.35, 7.23], [1.26, 8.55, 7.83], [8.12, 7.16, 8.37], [9.11, 5.69, 13.89], [13.87, 1.54, 9.54], [2.24, 7.65, 11.76], [5.25, 0.31, 4.8], [2.76, 3.54, 8.09], [7.8, 11.15, 8.39], [5.67, 10.63, 4.24], [3.82, 7.6, 2.81], [6.16, 3.84, 6.27], [5.53, 12.05, 11.11], [2.06, 0.93, 5.54], [9.91, 3.06, 2.69], [5.39, 6.31, 13.13], [8.86, 0.91, 6.08], [9.04, 12.16, 13.09], [9.94, 3.92, 9.92], [11.33, 1.73, 12.48], [10.91, 9.58, 8.67], [12.42, 0.32, 5.5], [5.7, 0.83, 8.33], [6.96, 1.25, 12.07], [1.82, 11.72, 3.87], [10.73, 7.16, 10.98], [3.17, 4.4, 0.9], [3.37, 4.25, 4.42], [3.67, 0.35, 0.35], [0.6, 13.47, 12.98], [13.57, 3.94, 6.4], [7.56, 8.62, 1.44], [0.08, 2.52, 2.68], [0.41, 6.3, 2.85], [4.82, 8.69, 9.75], [8.49, 12.68, 3.04]]}}, "density": {"method": "The volume that VASP's r²SCAN+rVV10 gave after the learned potential's quench.", "known_error": "It was about 4% under the measured density in 32 chalcogenide glasses and films.", "g_per_cm3": 4.66}, "thermal_conductivity": {"method": "Calculated by the harmonic theory of Allen and Feldman, in r²SCAN+rVV10 without spin, by our plane-wave PAW DFT code. That relaxed the cell's atoms again at its volume, to 0.003 eV/Å, and found its force constants by perturbation theory, at 300 eV and Γ. They were interpolated to 4×4×4 wavevectors, with the long-ranged forces of the Born charges. A mode's diffusivity sums its couplings to the others by the heat flux, and we gave that sum's delta function a Gaussian's standard deviation of 0.41 meV, which is four spacings of the lower half of the modes. The modes have Bose–Einstein statistics, and the structure is frozen at every temperature. Anharmonicity, the long free paths of sound waves, any electrons' heat and a film's interfaces are left out.", "known_error": "It usually reads low, and it failed its check on changes. For about 35 chalcogenide glasses and films at room temperature, it gave a median of about 0.75 of the measured value, and 0.6 to 1.15 for eight in ten. Most bulk selenides read about 0.7, as did Ge₂Sb₂Te₅, the best-measured film, while one laboratory's films and two Te-rich glasses mostly read high. It followed the changes among bulk Ge–Ga–Se glasses, but among like tellurides it did worse than assuming none. Other temperatures are unchecked, and many such glasses soften or crystallise below 600 K.", "at_300_k_w_per_m_k": 0.179, "along_x_y_and_z_at_300_k_w_per_m_k": [0.19, 0.166, 0.18], "by_temperature_w_per_m_k": {"100 K": 0.158, "150 K": 0.17, "200 K": 0.175, "250 K": 0.177, "300 K": 0.179, "400 K": 0.18, "500 K": 0.181, "600 K": 0.181}}, "dielectric_response": {"method": "Perturbation theory in r²SCAN+rVV10 by our DFT code, on one shifted k-point, with the ions' part from the harmonic modes at Γ. One soft mode can dominate that part in a cell.", "known_error": "These weren't checked against measurements, and defect levels in a quenched cell's gap can inflate them. In 99 chalcogenide cells the electronic constant was a median 6% above that of a method in VASP, and the static one 9%. In this cell, the program warned that the k-points may be too few for this response.", "electronic_dielectric_constant": 9.71, "static_dielectric_constant": 19.4, "mean_born_charges_e": {"Ge": 2.32, "Se": -1.82}}, "run_times": ["r²SCAN+rVV10 relaxation, perturbation theory with a field and Allen–Feldman sums in our DFT code (100 atoms): 1,059 s on 16 vCPUs (AMD EPYC)."]}